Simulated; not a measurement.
{"formula": "Ta2VRh", "space_group": "P4/mmm", "property": "magnetic moments under pressure", "method": {"name": "r²SCAN, from cells of slightly less and more volume with the shape and atoms relaxed, at 0 K", "program": "our DFT code", "known_error": "In our tests of r²SCAN on three strongly magnetic metals, the net moment's fall with pressure was within 12% of the measured one in two of them, but three times too small in YFe₂, and in 29 crystals whose d ln m/d ln V was 1 or more, another meta-GGA found no magnetic order in half, and typically differed by a factor of two in the rest."}, "notes": ["The values leave out spin–orbit coupling."], "caution": "The crystal's structure or ground state is in some doubt; see the notes after the results.", "values": {"log_moment_slope_with_log_volume": null, "hydrostatic_bulk_modulus_GPa": 225}, "structure": {"cell": {"a": 3.15, "c": 6.31}, "sites": [["Ta", "2g", 0, 0, 0.2417], ["V", "1c", 0.5, 0.5, 0], ["Rh", "1d", 0.5, 0.5, 0.5]], "relaxed_in": "r²SCAN", "starting_structure": "a calculated one from the Alexandria database"}, "ground_state": {"method": "r²SCAN", "program": "our DFT code", "energy_above_hull_meV_per_atom": 36, "magnetic_order": "ferromagnetic", "kind_of_order_is_decided_in_this_method": false}, "repeats": [{"of": "a calculation under pressure", "report": ["Where the record gives no value, any figure that this repeat has for it isn't a value either.", "This is VASP's calculation of the response to pressure, in r²SCAN, after the crystal was relaxed again.", "Under pressure: with 2% less and more volume (steps of 0.02 in ln V), and the shape and atoms relaxed, in the same magnetic order, the pressure changes by +4.63 and −4.38 GPa, which is a bulk modulus of 225 GPa.", "The moments are lost when squeezed, so no slope is given. From the squeezed cell to the stretched one, the integral of the spin density's size is 0.023, 0.124 and 0.156 μB per atom.", "To allow for noise, this repeat takes a kink 1.5 times as large as a first run would. It may leave a strained cell's shape less fully relaxed."], "run_times": {"this_calculation": ["The learned potential PET-OMat, finite-difference Hessian to precondition DFT's relaxation, 5 runs (4 atoms): 5 to 9 s each on 4 vCPUs (AMD EPYC), summing to 37 s."]}}], "notes_on_the_results": {"notes": ["With 2% less and more volume (steps of 0.02 in ln V), and the shape and atoms relaxed, in the same magnetic order, the pressure changes by +4.64 and −4.34 GPa, which is a bulk modulus of 225 GPa. Each 1% of volume changes a by 0.34% and c by 0.33%.", "The moments are lost when squeezed, so no slope is given. From the squeezed cell to the stretched one, the integral of the spin density's size is 0.000, 0.130 and 0.160 μB per atom.", "The remaining notes are on the crystal's structure and ground state.", "The magnetic order is undecided, since the lowest states are too close to rank with confidence. DFT often gives a metal weak moments that the real one lacks, so this one's may not be real."]}, "run_times": {"this_property": ["Our DFT code, r²SCAN relaxation in a fixed cell, 9 runs (4 atoms, 3,388 k-points, spin-polarised): from 6 s (1 step) to 49 s (4 steps) on 16 vCPUs, summing to 2.9 min."]}}